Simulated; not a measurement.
{"series": "Competing phases: rutile TiO₂ with 1 Ga for Ti in 16 formula units, made neutral, in the lowest arrangement found, stress-free", "what_changes": "what makes it neutral", "about": "These values are gathered from the members' own records, and the series may have further members that aren't given here. A pair of members is compared in the methods that have both. The methods disagree on it if two put it in opposite orders, each by more than any stated margin, and it's otherwise too close to tell if one is within that margin. Signs are counted likewise. A percentage is null where the mean size is within the margin. Agreement between methods doesn't show that they're right.", "quantities": [{"quantity": "the anatase phase's energy over the rutile one's, in meV per formula unit", "methods_and_checks": ["DFT in VASP at 0 K, in small ordered cells, from structures that the learned potential PET-MAD proposed. Each functional has its own relaxations, but for HSE06, which is on the r²SCAN+rVV10 structures. Of the checks against measurements that bear on such cells, r²SCAN+rVV10 passed none and missed 1, as the members' records say. A doped cell is one arrangement in one shape of cell, either of which can decide the sign of a change. Every method here puts undoped anatase, brookite and α-PbO₂-type TiO₂ below rutile, though all three are measured to lie above it."], "members": [{"member": "1 Cl for O", "r²SCAN+rVV10": 28.5, "PBEsol": -27.0, "LDA": -1.3, "HSE06": -54.5}, {"member": "1 P for Ti", "r²SCAN+rVV10": -2.9, "PBEsol": -56.7, "LDA": -31.6, "HSE06": -82.2}, {"member": "1 Sb for Ti", "r²SCAN+rVV10": 38.5, "PBEsol": -23.5, "LDA": 7.7, "HSE06": -51.9}, {"member": "1 Ta for Ti", "r²SCAN+rVV10": 14.9, "PBEsol": -45.6, "LDA": -16.1, "HSE06": -76.8}, {"member": "1 V for Ti", "r²SCAN+rVV10": 20.1, "PBEsol": -37.2, "LDA": -9.8, "HSE06": -65.9}, {"member": "1 interstitial H", "r²SCAN+rVV10": 18.0, "PBEsol": -39.0, "LDA": -11.2, "HSE06": -67.7}, {"member": "1 interstitial Li", "r²SCAN+rVV10": -7.8, "PBEsol": -60.9, "LDA": -36.7, "HSE06": -93.2}], "agreement": {"margin": 1.5, "all methods": {"on_each_member's_sign": {"agree": 2, "disagree": 5}, "on_each_pair's_order": {"agree": 20, "disagree": 0, "too_close_to_tell": 1}}, "PBEsol against r²SCAN+rVV10": {"on_each_member's_sign": {"agree": 2, "disagree": 5}, "on_each_pair's_order": {"agree": 21, "disagree": 0}, "mean_difference": -57.0, "mean_absolute_difference_as_percent_of_the_mean_size": 305.4, "mean_absolute_difference_in_changes_between_members_as_percent_of_their_mean_size": 20.3}, "LDA against r²SCAN+rVV10": {"on_each_member's_sign": {"agree": 3, "disagree": 3, "too_close_to_tell": 1}, "on_each_pair's_order": {"agree": 20, "disagree": 0, "too_close_to_tell": 1}, "mean_difference": -29.8, "mean_absolute_difference_as_percent_of_the_mean_size": 159.4, "mean_absolute_difference_in_changes_between_members_as_percent_of_their_mean_size": 5.5}, "HSE06 against r²SCAN+rVV10": {"on_each_member's_sign": {"agree": 2, "disagree": 5}, "on_each_pair's_order": {"agree": 21, "disagree": 0}, "mean_difference": -85.9, "mean_absolute_difference_as_percent_of_the_mean_size": 460.2, "mean_absolute_difference_in_changes_between_members_as_percent_of_their_mean_size": 25.4}}}, {"quantity": "the α-PbO₂-type phase's energy over the rutile one's, in meV per formula unit", "methods_and_checks": ["DFT in VASP at 0 K, in small ordered cells, from structures that the learned potential PET-MAD proposed. Each functional has its own relaxations, but for HSE06, which is on the r²SCAN+rVV10 structures. Of the checks against measurements that bear on such cells, r²SCAN+rVV10 passed none and missed 1, as the members' records say. A doped cell is one arrangement in one shape of cell, either of which can decide the sign of a change. Every method here puts undoped anatase, brookite and α-PbO₂-type TiO₂ below rutile, though all three are measured to lie above it."], "members": [{"member": "1 Cl for O", "r²SCAN+rVV10": -5.7, "PBEsol": -1.0, "LDA": -10.6, "HSE06": 17.0}, {"member": "1 P for Ti", "r²SCAN+rVV10": -11.6, "PBEsol": -15.3, "LDA": -43.6, "HSE06": 25.9}, {"member": "1 Sb for Ti", "r²SCAN+rVV10": -13.5, "PBEsol": -11.1, "LDA": -17.3, "HSE06": 4.5}, {"member": "1 Ta for Ti", "r²SCAN+rVV10": -24.1, "PBEsol": -20.8, "LDA": -27.1, "HSE06": -7.3}, {"member": "1 V for Ti", "r²SCAN+rVV10": -29.4, "PBEsol": -22.9, "LDA": -30.9, "HSE06": -9.1}], "agreement": {"margin": 1.5, "all methods": {"on_each_member's_sign": {"agree": 2, "disagree": 3}, "on_each_pair's_order": {"agree": 6, "disagree": 4}}, "PBEsol against r²SCAN+rVV10": {"on_each_member's_sign": {"agree": 4, "disagree": 0, "too_close_to_tell": 1}, "on_each_pair's_order": {"agree": 9, "disagree": 1}, "mean_difference": 2.64, "mean_absolute_difference_as_percent_of_the_mean_size": 24.4, "mean_absolute_difference_in_changes_between_members_as_percent_of_their_mean_size": 37.9}, "LDA against r²SCAN+rVV10": {"on_each_member's_sign": {"agree": 5, "disagree": 0}, "on_each_pair's_order": {"agree": 7, "disagree": 3}, "mean_difference": -9.04, "mean_absolute_difference_as_percent_of_the_mean_size": 53.6, "mean_absolute_difference_in_changes_between_members_as_percent_of_their_mean_size": 105.0}, "HSE06 against r²SCAN+rVV10": {"on_each_member's_sign": {"agree": 2, "disagree": 3}, "on_each_pair's_order": {"agree": 9, "disagree": 1}, "mean_difference": 23.1, "mean_absolute_difference_as_percent_of_the_mean_size": 136.8, "mean_absolute_difference_in_changes_between_members_as_percent_of_their_mean_size": 77.0}}}]}